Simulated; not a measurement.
{"title": "Au dissolved in PtAl₂", "series": ["Au in intermetallic compounds, on a host atom's site", "Guests in PtAl₂, on the Al site", "Guests in PtAl₂, on the Pt site"], "method": "Plane-wave PAW DFT in our DFT code, in a neutral periodic cell of the ideal crystal, of fixed size, at 0 K, with no zero-point energy or spin–orbit coupling. The learned potential PET-OMat-S 1.0 proposed starting structures, and gives none of the values. r²SCAN relaxed them with quicker settings: a 2×2×2 k-mesh, a smearing of 0.2 eV, coarser grids, larger cores for a host's late metals, and plane waves that fade out around 390 eV. r²SCAN's energies are single points at those structures, on a 6×6×6 mesh (interpolated from a coarser one) with that cutoff at 570 eV and a search for lower electronic and magnetic states, and are extrapolated from a smearing of 0.1 eV to none. PBEsol, RPBE and optB86b-vdW gave single points on the coarse mesh, with spin only where r²SCAN has moments and with those structures stretched to each one's own lattice, and take r²SCAN's correction for the mesh.", "definitions": "A solution energy is that of putting one guest atom in the crystal, and is positive where that costs energy. The guest comes from face-centred cubic Au. A removed host atom goes to a reservoir at either of two limits. Each is where the host meets that pure element (face-centred cubic Pt; face-centred cubic Al) or, if that comes first, where the other element's vacancies cost nothing. Each method has its own limits, which are named as in r²SCAN. These are outer bounds, which ignore antisites, the host's other compounds and any that the guest would form. A relaxation volume is by how much the defect would swell a free crystal, from the cell's pressure. The strain energy is roughly what that swelling would take off the solution energy, and hasn't been taken off. A route's highest saddle includes the making of any vacancy, and so is its activation energy in equilibrium, along its easiest direction. Routes and sites that aren't listed aren't compared, and may be lower.", "known_errors": "These solution energies haven't been checked against measurements. In compounds, activation energies were on average 51% off the measured ones, and 9 of 10 were too high. That misses our mark for the values. In tests, a final mesh 1.6 times as dense moved 9 solution energies by 0.03 eV on average (0.9% of their size, and 0.06 eV at most). Cells of twice the size moved 15 solution energies by 0.05 eV on average (1.4% of their size, and 0.19 eV at most). VASP in our DFT code's place moved 9 solution energies by 0.01 eV on average (0.3% of their size, and 0.03 eV at most).", "doubts": ["Some of these results are doubtful; see the notes after them."], "host": {"name": "PtAl₂", "structure": "fluorite", "space_group": "Fm-3m (225)", "r²SCAN lattice constants, Å": [5.906, 5.906, 5.906], "r²SCAN bulk modulus, GPa": 141, "supercell": "96 sites, at least 11.81 Å from their images", "formation energy, eV per atom": {"r²SCAN": -0.97, "PBEsol": -0.87, "RPBE": -0.88, "optB86b-vdW": -0.88}, "r²SCAN mean Bader charges, e": {"Pt": -4.03, "Al": 2.02}, "r²SCAN chemical potentials, in eV from the pure elements'": {"Pt-rich": {"Pt": 0.0, "Al": -1.45}, "Al-rich": {"Pt": -2.9, "Al": 0.0}}}, "sites": {"on the Pt site": {"solution energy, eV": {"against pure Pt": {"r²SCAN": 1.37, "PBEsol": 1.17, "RPBE": 1.29, "optB86b-vdW": 1.25}, "Pt-rich": {"r²SCAN": 1.37, "PBEsol": 1.17, "RPBE": 1.29, "optB86b-vdW": 1.25}, "Al-rich": {"r²SCAN": -1.53, "PBEsol": -1.43, "RPBE": -1.35, "optB86b-vdW": -1.4}}, "agreement": "r²SCAN, PBEsol, RPBE and optB86b-vdW put its value against pure Pt from 1.17 to 1.37 eV, a spread of 15% of r²SCAN's value.", "in r²SCAN": {"guest's nearest atoms' distances, Å": {"Al": [2.62, 2.62, 2.62, 2.62, 2.62, 2.62, 2.62, 2.62]}, "guest's Bader charge, e": -3.38, "guest's Bader volume, Å³": 36.7, "guest's moment, μB": 0.0, "relaxation volume, Å³": 3.2, "those distances in the perfect crystal, Å": {"Al": [2.56, 2.56, 2.56, 2.56, 2.56, 2.56, 2.56, 2.56]}, "guest's distance from the site, Å": 0.0, "largest move of a host atom, Å": 0.06, "strain energy of the fixed cell, eV": 0.0, "atoms around the guest (x y z from it, Å)": "Al 1.51 1.51 1.51; Al -1.51 1.51 1.51; Al 1.51 1.51 -1.51; Al -1.51 1.51 -1.51; Al -1.51 -1.51 1.51; Al 1.51 -1.51 -1.51; Al 1.51 -1.51 1.51; Al -1.51 -1.51 -1.51"}}, "on the Al site": {"solution energy, eV": {"against pure Al": {"r²SCAN": 1.45, "PBEsol": 1.3, "RPBE": 1.22, "optB86b-vdW": 1.32}, "Pt-rich": {"r²SCAN": 0.0, "PBEsol": 0.0, "RPBE": -0.1, "optB86b-vdW": -0.01}, "Al-rich": {"r²SCAN": 1.45, "PBEsol": 1.3, "RPBE": 1.22, "optB86b-vdW": 1.32}}, "agreement": "r²SCAN, PBEsol, RPBE and optB86b-vdW put its value against pure Al from 1.22 to 1.45 eV, a spread of 16% of r²SCAN's value.", "in r²SCAN": {"guest's nearest atoms' distances, Å": {"Pt": [2.69, 2.69, 2.69, 2.7], "Al": [2.92, 2.92, 2.92, 2.92, 2.92, 2.92]}, "guest's Bader charge, e": -0.62, "guest's Bader volume, Å³": 23.0, "guest's moment, μB": 0.0, "relaxation volume, Å³": 3.7, "those distances in the perfect crystal, Å": {"Pt": [2.56, 2.56, 2.56, 2.56], "Al": [2.95, 2.95, 2.95, 2.95, 2.95, 2.95]}, "guest's distance from the site, Å": 0.0, "largest move of a host atom, Å": 0.14, "strain energy of the fixed cell, eV": 0.0, "atoms around the guest (x y z from it, Å)": "Pt 1.56 1.56 1.56; Pt 1.56 -1.56 -1.56; Pt -1.56 -1.56 1.56; Pt -1.56 1.56 -1.56; Al 2.92 0.00 0.00; Al 0.00 0.00 -2.92; Al 0.00 2.92 0.00; Al 0.00 0.00 2.92; Al 0.00 -2.92 0.00; Al -2.92 0.00 0.00"}}}, "compared": {"Pt-rich": {"lowest of these sites": {"r²SCAN": "Al site", "PBEsol": "Al site", "RPBE": "Al site", "optB86b-vdW": "Al site"}, "each route's highest saddle over the guest on its lowest site, eV": {"by Al vacancies": {"r²SCAN": 1.88, "PBEsol": 2.02, "RPBE": 1.57, "optB86b-vdW": 1.82}}}, "Al-rich": {"lowest of these sites": {"r²SCAN": "Pt site", "PBEsol": "Pt site", "RPBE": "Pt site", "optB86b-vdW": "Pt site"}, "each route's highest saddle over the guest on its lowest site, eV": {"by Al vacancies": {"r²SCAN": 6.3, "PBEsol": 6.05, "RPBE": 5.46, "optB86b-vdW": 5.87}}}}, "notes_on_the_results": {"doubts": ["The route by Al vacancies has doubts, which its own record lists."]}, "run_times": ["r²SCAN relaxation of the perfect supercell, in our DFT code (96 atoms): 54 s on 16 vCPUs (Intel Xeon).", "r²SCAN single points at the full cutoff, on the fine mesh with a search for lower electronic states, and on the coarse mesh, in our DFT code, 3 runs (96 atoms): 27 to 29 s each on one H100.", "single points in PBEsol, RPBE, optB86b-vdW, in our DFT code, 3 runs (96 atoms): 12 to 14 s each on one H100.", "relaxations of a reference crystal or molecule in each functional, in our DFT code, 8 runs (1 to 3 atoms): 6 to 31 s each on 8 vCPUs (AMD EPYC, Intel Xeon).", "a search for single sites' forms with the learned potential PET-OMat-S 1.0, which only proposes structures, 2 runs (96 atoms): 56 to 59 s each on 4 vCPUs (AMD EPYC).", "r²SCAN relaxations of one site, in our DFT code, 2 runs (96 atoms): 33 s each on 8 vCPUs (AMD EPYC)."]}